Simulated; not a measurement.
{"formula": "Sr2La2O5", "space_group": "Cmce", "property": "lattice thermal conductivity", "of": {"temperature_K": 600}, "method": {"name": "the phonons' Boltzmann equation with three-phonon, four-phonon and isotope scattering, and wave-like tunnelling between branches, on forces from r²SCAN", "program": "The DFT code, phono3py 4.13 and FourPhonon 1.3, with our own scripts for the force constants", "known_error": "In our tests near 300 K, some in PBEsol, crystals that were too anharmonic for this method or had imaginary modes came out at 0.3 to 4 times the measured value."}, "notes": ["The crystal is taken as perfectly ordered, and any mixing of its elements on one kind of site, as in a solid solution, would usually lower the conductivity, and greatly if their masses differ widely.", "An element's sites are numbered in the order in which the structure lists them.", "Wavevectors q are in the reciprocal axes of the conventional cell.", "The remaining notes are on the crystal's structure and ground state.", "The gap in r²SCAN is typically 20 to 30% too narrow, by our tests."], "caution": "Some of these results are doubtful; see the notes after them.", "values": {"conductivity_W_per_m_K": null}, "structure": {"cell": {"a": 12.277, "b": 6.821, "c": 6.858}, "sites": [["Sr", "8d", 0.2063, 0, 0], ["La", "8f", 0, 0.1673, 0.667], ["O", "4a", 0, 0, 0], ["O", "16g", 0.13, 0.1585, 0.3481]], "relaxed_in": "r²SCAN", "starting_structure": "a calculated one from the Alexandria database"}, "ground_state": {"method": "r²SCAN", "program": "dft", "energy_above_hull_meV_per_atom": 60, "magnetic_order": "none"}, "notes_on_the_results": {"notes": ["The conductivity isn't settled, since at 600 K the calculated widths of its phonons are on average 10.9% of their frequencies, and we trust this perturbation theory only up to 8%. The fitted force constants give no imaginary phonon.", "The solution itself came to 1.40 W/(m K), as a mean over directions. That and the figures below may be far off, and count as no values. In our tests, crystals that were too anharmonic mostly came out at 0.4 to 0.9 times their measured conductivities, but CuI at 4 times. The force constants were fitted to the forces in 78 randomly displaced supercells, with Born charges found by perturbation theory with r²SCAN.", "By direction, the solution came to 1.50 W/(m K) along a, 1.24 along b and 1.46 along c.", "The heat capacity is 2.51 MJ/(m³ K). In displacements as large as classical thermal motion's, the cubic forces are 18% of the harmonic ones. The strongest bonds set that figure, which says little of a loosely held atom. Over all the modes, most of which carry little heat, the phonons' widths are on average 10.9% of their frequencies. Four-phonon collisions make 18% of the scattering of those that carry the heat.", "Half of the heat is carried by phonons below 56 cm⁻¹, and nine tenths below 334, in a spectrum that reaches 551. Half is carried by free paths of over 4.4 nm, in modes that hold 0.87% of the heat capacity. Half is carried by phonons that are faster than 2.6 km/s, and half by those that live longer than 1.5 ps. These medians follow whichever modes still carry the heat, so more scattering can raise them.", "By frequency, in steps of 50 cm⁻¹ from zero, the shares of the heat are 46, 23, 9, 5, 3, 2, 3, 2, 2 and 4%, with 1% above 500. By branch, counted from the lowest at each wavevector, the first 6 carry 17, 24, 18, 3, 3 and 2%, and the other 48 together 33%.", "These are the 8 modes with the largest shares of the heat on this mesh of 490 wavevectors, each with its number of equivalent wavevectors, its frequency, speed and lifetime, and their joint share: branch 3 at q = (1/5, 0, 0), ×2, 33 cm⁻¹, 6.0 km/s, 13 ps, 5.3%; branch 2 at q = (1/5, 1/7, 0), ×4, 29 cm⁻¹, 3.4 km/s, 8.4 ps, 2.5%; branch 2 at q = (1/5, 0, 1/7), ×4, 29 cm⁻¹, 3.2 km/s, 9.4 ps, 2.4%; branch 3 at q = (0, 0, 1/7), ×2, 37 cm⁻¹, 5.2 km/s, 5.1 ps, 2.3%; branch 3 at q = (1/5, 0, 1/7), ×4, 47 cm⁻¹, 5.2 km/s, 3.3 ps, 2.2%; branch 3 at q = (0, 1/7, 0), ×2, 38 cm⁻¹, 5.2 km/s, 5.0 ps, 2.2%; branch 2 at q = (1/5, 1/7, 1/7), ×8, 35 cm⁻¹, 3.1 km/s, 4.8 ps, 2.1%; branch 2 at q = (1/5, 0, 0), ×2, 16 cm⁻¹, 2.9 km/s, 20 ps, 1.9%. The modes nearest Γ also stand for the longer waves that the mesh misses, so their shares, and those of the lowest frequencies, depend on the mesh. The four-phonon rates are sampled at random, so the lifetime and share of a mode that is scattered mostly that way can be far off.", "It would be 13% higher without four-phonon scattering, the same with one isotope of each element, and the same by relaxation times, which treat every collision as resisting the flow. Tunnelling between modes gives 47% of it, or 0.66 W/(m K), which is left out of the shares of the heat above. Our own correction for the longest sound waves, which phono3py's mesh samples poorly, gives 7% of the conductivity. In grains of 100 nm, whose walls scatter every phonon, it is 1.31 W/(m K), or 94% as much. Of the heat in those grains, tunnelling aside, half is carried below 65 cm⁻¹ and nine tenths below 352, and the lowest three branches carry 54%. With the bulk crystal's tunnelling, the conductivity within such a grain is 1.38 W/(m K) along a, 1.18 along b and 1.37 along c. Tunnelling isn't calculated again for the mean values without four-phonon scattering, with one isotope of each element and in grains, but is held at 0.66 W/(m K).", "By the fitted force constants, the lowest optical mode at Γ is 61 cm⁻¹, with 76% of its kinetic energy on Sr and 22% on La; and the lowest mode of the waves that double the cell, at the zone-boundary point q = (1, 0, 0), is 46 cm⁻¹, moving the atoms mostly along b, with 60% of its kinetic energy on La, 21% on Sr and 19% on O (16% on O2).", "At 600 K its phonons are strongly damped. Heat then also shifts their frequencies, which is left out, and can change the value by a third or more.", "A separate calculation of its harmonic spectrum, by frozen waves, found no imaginary mode at its own wavevectors."]}, "run_times": {"this_property": ["Drawing of randomly displaced supercells: 2 s on 4 vCPUs (AMD EPYC).", "r²SCAN single point, 74 runs: from 9 s (72 atoms, 4 k-points) to 35 s (90 atoms, 2×2×2 k-mesh) on 16 vCPUs, summing to 20 min.", "r²SCAN single point, 8 runs (54 atoms, 4 k-points): 22 to 25 s each on 4 vCPUs (AMD EPYC), summing to 3.1 min.", "r²SCAN DFPT permittivity and Born charges with their ground state (18 atoms, 36 k-points, further k-points of its own for the field's response): 14 s on 16 vCPUs (AMD EPYC).", "phono3py and FourPhonon, phonon Boltzmann transport with three-phonon scattering and randomly sampled four-phonon processes, after a fit of force constants to given forces (18 atoms, 490 three-phonon q-points): 6.4 min on 16 vCPUs (AMD EPYC).", "Together these used 7.3 vCPU-hours."]}}